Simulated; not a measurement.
{"subject": "A step of wet etching: the Ge–H bond of GeH(GeH₃)(OH)–H, attacked in water by HO₂⁻, as an oxidant, with 3 further water molecules", "context": "The cluster is a free molecule that stands for one site of germanium, with no lattice to hold it. The etchant is met in the SC-1 clean. Clusters and etchants are crossed systematically, so this needn't be a workable etch, and one step's rate isn't a film's etch rate.", "cluster_smiles": "[OH][GeH:1]([GeH3])[H:2]", "etchant_smiles": "[O-:3][OH:4]", "numbered_atoms": "1 is the centre, 2 leaves it, and 3 or an atom like it attacks, and parts from 4. Protons on N, O, S and halogens are free to move, so the names are of the starting forms.", "total_charge": -1, "method": {"search": "A learned potential (OrbMol-v2), with a correction for the solvent that we fitted to DFT, searched at random for the complexes, intermediates and saddles, with protons passing directly or by way of the other molecules. It kept only paths on which the named etchant breaks the named bond, though a water may bind the centre too, and which leave the cluster's other bonds whole. So an attack by another of the molecules, on another bond or on a capping group may be faster. Most of that search ran on a quicker network that we taught to copy the potential, which then refined the lowest. A further search sought only a 1,2-shift, in which the oxidant's O binds one end of the bond, and the other end moves on to it as the oxidant splits. All structures are closed shells, so no path by way of radicals, or of the solid's own electrons and holes, was searched.", "structures_and_vibrations": "B3LYP-D4 in PySCF, in a C-PCM continuum of water with SMD's radii (but at least 2 Å for metals), then converged the lowest candidates, followed each saddle downhill to both its ends by relaxations in short steps, and gave the vibrations, by differences of its forces. Its basis is def2-SVP on H to F, and def2-TZVP on heavier atoms without the main groups' f functions, with diffuse functions on N, chalcogens and halogens. Every structure, vibration and energy here is from DFT or beyond. ", "energies": "Final energies are single points by PySCF, in the def2-TZVPD basis with density fitting, in SMD's continuum of water at 25 °C, with SMD18's radii for Br and I and at least 2 Å for each metal. Elements past Kr have def2's scalar-relativistic core potentials, and there is no other relativity, no spin–orbit coupling and no counterpoise correction. The second continuum is C-PCM, with 1.2 times the van der Waals radii (1.32 Å for H, and at least 2.4 Å for metals) and no surface tensions. The values in a vacuum are on the same structures. There most ions with two or more negative charges don't bind their last electrons, which only the basis holds in. CCSD(T) is a composite estimate of its basis limit in a vacuum, with ωB97M-V's solvation energy added: Hartree–Fock in quadruple zeta, MP2's correlation extrapolated from triple and quadruple zeta (both by PySCF), and Psi4's DLPNO-CCSD(T) less its local MP2 in triple zeta, with its normal cut-offs, but for a tight one on pairs and looser ones on triples. The bases are jun-cc-pV(n+d)Z for H, B to F and Al to Cl, cc-pwCVnZ for the d block, and aug-cc-pwCVnZ less its highest diffuse shell for the heavier p block, with core potentials from Cu on. The d block's outer cores and the heavier p block's d shells are correlated, and other cores are frozen. On 14 small reactions of ours, the local approximation was 0.014 eV (0.6% of their mean size) from canonical CCSD(T) on average, and at most 0.04 eV (3%), and bound every complex a little too weakly.", "charges_and_bond_orders": "Charges, Wiberg's bond orders (both in intrinsic atomic orbitals) and frontier levels are ωB97M-V's in SMD. Atoms are numbered by their lines in that point's own structure, and angles are in degrees.", "free_energies": "A free energy adds to each method's energy the zero-point and thermal terms of a rigid rotor and harmonic oscillator, with Grimme's free-rotor entropy for soft modes, at 1 mol/L. Each state is the lowest arrangement that was found for it, with no symmetry number or entropy of conformers, so values are for one bond. Changes of conformer and of hydrogen bonds, the moves of protons away from an intermediate's centre or within the reactants' and products' complexes, and a metal's uptake of water are all taken to be fast.", "barriers_and_rates": "The barrier is the largest rise in free energy along the path, from the separate reactants, their complex, or any intermediate that is reached before that rise's top. B3LYP-D4, with estimated thermal terms, judges which minima off the path are so reached. But where such a minimum seemed deep enough to raise the barrier, and its way in lay within about 30 kJ/mol of that top, ωB97M-V at 25 °C settles it for all methods. Every method's barrier is along the path that is lowest by ωB97M-V, which needn't be its own lowest. Rates are Eyring's, with no tunnelling or recrossing. The continuum is that of pure water at 25 °C at every temperature, which is a rough stand-in for a hot or concentrated bath, and its own entropy is counted in the energy. Bringing molecules together costs a gas's entropy here, so a barrier from the separate reactants probably grows too fast with temperature, by roughly 15 kJ/mol in 100 K, and these rates give no reliable activation energy."}, "known_errors": "These calculations missed their check against measurements, in every method. On 31 measured rates of molecules in water, ωB97M-V's barriers are 13 kJ/mol (17%) off on average, which is over a hundredfold in rate. It orders 49 of 53 clearly different pairs of molecules' rates rightly, but its differences are about as far off as the measured ones are large. Against 19 etch rates of Si, Ge and their compounds, each taken as one site's barrier, it's 27 kJ/mol (30%) off, and orders only 16 of 21 clear pairs rightly, so it doesn't predict selectivities. Its 22 activation energies are 30 kJ/mol (51%) too low on average. No molecule tested an oxidation, fluoride's attack on Si, or any bond of Si or Ge but Si–O, and nothing tested HfO₂, ZrO₂, a low-k film or any III–V compound but AlN. For bonds of Ge, ωB97M-V rightly makes SiGe slower than Si in TMAH, but with a barrier 40 kJ/mol (46%) too high. That of Ge in H₂O₂ is 57 (83%) too high, which wrongly makes it slower than Si there, though it really etches far faster. In our oxidations by peroxides, ωB97M-V is on average 14 kJ/mol (about 12% of the barrier) above CCSD(T) at 100 highest saddles whose O–O is over 1.7 Å, by up to 49, but on average level with it at 292 shorter ones. So a barrier with a long O–O is probably too high, and its choice between two mechanisms with unlike O–O lengths is unreliable. The products' complex is the lowest oxidised form that was found, which may lie further steps beyond the last saddle. In our own tests, three new searches in place of the one, with an earlier and less thorough way of following them up, moved 102 barriers by 4 kJ/mol (6%) on average, 13 of them by over 10, and by at most 26. Converging and vibrating the structures again in a triple-zeta basis on every atom moved 21 smaller cases' barriers by 1.2 kJ/mol (1.4%) on average, and by at most 4. The forces leave out the grid's response. Adding it, on a finer grid, moved 34 structures' free energies by 0.3 kJ/mol on average (0.4% of a typical barrier), and by at most 3.", "separate_reactants": {"about": "The zero of every level is the cluster alone at 1 mol/L, and the etchant together with its waters at 1 mol/L, each in the continuum. The etchant's waters are arranged as in a further search, for forms with fewer hydrogen bonds, whose softer vibrations lower the free energy. ", "cluster": {"centre": "Ge2", "centre's_charge": 0.71, "centre's_neighbours": [{"atoms": "Ge2–H5", "group": "H, which leaves", "length_ang": 1.545, "bond_order": 0.93, "charge": -0.11}, {"atoms": "Ge2–O1", "group": "OH", "length_ang": 1.837, "bond_order": 0.73, "charge": -0.9, "hydrogen_bonds_accepted": 0, "angle_from_the_leaving_atom": 107}, {"atoms": "Ge2–Ge3", "group": "GeH₃", "length_ang": 2.438, "bond_order": 0.96, "charge": 0.25, "angle_from_the_leaving_atom": 113}, {"atoms": "Ge2–H6", "group": "H", "length_ang": 1.539, "bond_order": 0.95, "charge": -0.1, "angle_from_the_leaving_atom": 110}], "highest_filled_eV": -9.608, "lowest_empty_eV": 1.107}, "etchant_with_its_waters": {"molecules": "HO₂⁻ + 3 H₂O", "highest_filled_eV": -8.871, "imaginary_modes_counted_as_real_per_cm": ["54i"]}}, "mechanism": "oxidation in several steps", "lowest_path_found": [{"point": "the reactants' complex", "molecules": "Ge₂H₆O + HO₂⁻ + 3 H₂O", "free_energy_at_25_C_kJ_per_mol": {"ωB97M-V": 26.9, "PBE0-D3(BJ)": 23.3, "r²SCAN-D4": 21.2, "LC-ωPBE-D3(BJ)": 29.2, "ωB97M-V in C-PCM": 28.5}, "energy_without_thermal_terms_by_ωB97M-V_kJ_per_mol": -40.3, "centre": "Ge2", "centre's_charge": 0.69, "centre's_neighbours": [{"atoms": "Ge2–H4", "group": "H, which leaves", "length_ang": 1.547, "bond_order": 0.92, "charge": -0.12}, {"atoms": "Ge2–O1", "group": "OH", "length_ang": 1.819, "bond_order": 0.76, "charge": -0.89, "hydrogen_bonds_accepted": 1, "angle_from_the_leaving_atom": 108}, {"atoms": "Ge2–Ge3", "group": "GeH₃", "length_ang": 2.438, "bond_order": 0.96, "charge": 0.24, "angle_from_the_leaving_atom": 112}, {"atoms": "Ge2–H11", "group": "H", "length_ang": 1.542, "bond_order": 0.94, "charge": -0.1, "angle_from_the_leaving_atom": 110}]}, {"point": "held point 1", "what": "No lower saddle was found for this part, in which Ge2–O6 forms. In its place this is the structure relaxed with Ge2–O6 held apart, from which DFT falls to the bonded side when it's let go.", "force_left_on_that_bond_eV_per_ang": 0.04, "free_energy_at_25_C_kJ_per_mol": {"ωB97M-V": 36.7, "PBE0-D3(BJ)": 37.7, "r²SCAN-D4": 36.0, "LC-ωPBE-D3(BJ)": 38.3, "ωB97M-V in C-PCM": 43.4}, "energy_without_thermal_terms_by_ωB97M-V_kJ_per_mol": -21.3, "centre": "Ge2", "centre's_charge": 0.69, "centre's_neighbours": [{"atoms": "Ge2–H4", "group": "H, which leaves", "length_ang": 1.536, "bond_order": 0.95, "charge": -0.09}, {"atoms": "Ge2–O1", "group": "OH", "length_ang": 1.842, "bond_order": 0.72, "charge": -0.9, "hydrogen_bonds_accepted": 0, "angle_from_the_leaving_atom": 101}, {"atoms": "Ge2–Ge3", "group": "GeH₃", "length_ang": 2.437, "bond_order": 0.96, "charge": 0.25, "angle_from_the_leaving_atom": 115}, {"atoms": "Ge2–O6", "group": "O(O)", "length_ang": 3.459, "bond_order": 0, "charge": -0.55, "hydrogen_bonds_accepted": 3, "angle_from_the_leaving_atom": 67}, {"atoms": "Ge2–H11", "group": "H", "length_ang": 1.542, "bond_order": 0.93, "charge": -0.11, "angle_from_the_leaving_atom": 111}]}, {"point": "intermediate 1", "what": "an adduct", "molecules": "Ge₂H₇O₃⁻ + 3 H₂O", "free_energy_at_25_C_kJ_per_mol": {"ωB97M-V": 27.7, "PBE0-D3(BJ)": 31.6, "r²SCAN-D4": 23.9, "LC-ωPBE-D3(BJ)": 35.4, "ωB97M-V in C-PCM": 18.0}, "energy_without_thermal_terms_by_ωB97M-V_kJ_per_mol": -42.2, "centre": "Ge2", "centre's_charge": 0.68, "centre's_neighbours": [{"atoms": "Ge2–H4", "group": "H, which leaves", "length_ang": 1.539, "bond_order": 0.93, "charge": -0.12}, {"atoms": "Ge2–O1", "group": "OH", "length_ang": 1.993, "bond_order": 0.48, "charge": -0.91, "hydrogen_bonds_accepted": 1, "angle_from_the_leaving_atom": 89}, {"atoms": "Ge2–Ge3", "group": "GeH₃", "length_ang": 2.446, "bond_order": 0.94, "charge": 0.21, "angle_from_the_leaving_atom": 124}, {"atoms": "Ge2–O5", "group": "O(O)", "length_ang": 2.114, "bond_order": 0.37, "charge": -0.56, "hydrogen_bonds_accepted": 1, "angle_from_the_leaving_atom": 88}, {"atoms": "Ge2–H11", "group": "H", "length_ang": 1.545, "bond_order": 0.92, "charge": -0.12, "angle_from_the_leaving_atom": 116}]}, {"point": "saddle 1", "what": "Between the two ends of its descents, H4–O6 forms, Ge2–H4 breaks and O5–O6 breaks.", "unstable_mode_per_cm": "851i", "that_mode_mostly_changes": ["H4–O6"], "free_energy_at_25_C_kJ_per_mol": {"ωB97M-V": 125.5, "PBE0-D3(BJ)": 112.1, "r²SCAN-D4": 79.9, "LC-ωPBE-D3(BJ)": 152.1, "ωB97M-V in C-PCM": 121.9}, "energy_without_thermal_terms_by_ωB97M-V_kJ_per_mol": 62.9, "centre": "Ge2", "centre's_charge": 0.81, "centre's_neighbours": [{"atoms": "Ge2–H4", "group": "H, which leaves", "length_ang": 1.65, "bond_order": 0.59, "charge": -0.03}, {"atoms": "Ge2–O1", "group": "OH", "length_ang": 1.893, "bond_order": 0.61, "charge": -0.93, "hydrogen_bonds_accepted": 0, "angle_from_the_leaving_atom": 96}, {"atoms": "Ge2–Ge3", "group": "GeH₃", "length_ang": 2.438, "bond_order": 0.94, "charge": 0.22, "angle_from_the_leaving_atom": 119}, {"atoms": "Ge2–O6", "group": "O(O)", "length_ang": 2.022, "bond_order": 0.45, "charge": -0.57, "hydrogen_bonds_accepted": 1, "angle_from_the_leaving_atom": 49}, {"atoms": "Ge2–H11", "group": "H", "length_ang": 1.541, "bond_order": 0.92, "charge": -0.12, "angle_from_the_leaving_atom": 117}], "other_changing_bonds": [{"atoms": "H4–O6", "length_ang": 1.571, "bond_order": 0.27}, {"atoms": "O5–O6", "length_ang": 1.771, "bond_order": 0.61}]}, {"point": "the products' complex", "molecules": "Ge₂H₅O₂⁻ + 4 H₂O", "free_energy_at_25_C_kJ_per_mol": {"ωB97M-V": -342.7, "PBE0-D3(BJ)": -345.1, "r²SCAN-D4": -349.8, "LC-ωPBE-D3(BJ)": -341.4, "ωB97M-V in C-PCM": -346.3}, "energy_without_thermal_terms_by_ωB97M-V_kJ_per_mol": -421.2, "centre": "Ge2", "centre's_charge": 1.01, "centre's_neighbours": [{"atoms": "Ge2–H4", "group": "H(O), which leaves", "length_ang": 3.777, "bond_order": 0, "charge": 0.4}, {"atoms": "Ge2–O1", "group": "OH", "length_ang": 1.849, "bond_order": 0.68, "charge": -0.88, "hydrogen_bonds_accepted": 1}, {"atoms": "Ge2–Ge3", "group": "GeH₃", "length_ang": 2.445, "bond_order": 0.92, "charge": 0.21}, {"atoms": "Ge2–O6", "group": "O", "length_ang": 1.757, "bond_order": 0.94, "charge": -1.03, "hydrogen_bonds_accepted": 2}, {"atoms": "Ge2–H11", "group": "H", "length_ang": 1.549, "bond_order": 0.89, "charge": -0.13}]}], "barrier": {"at_25_C_kJ_per_mol": {"ωB97M-V": 125.5, "PBE0-D3(BJ)": 112.1, "r²SCAN-D4": 79.9, "LC-ωPBE-D3(BJ)": 152.1, "ωB97M-V in C-PCM": 121.9}, "range_over_the_methods_kJ_per_mol": 72.2, "that_range_as_percent_of_ωB97M-V's_barrier": 58, "by_ωB97M-V_it_runs": "from the separate reactants to saddle 1", "its_parts_by_ωB97M-V_kJ_per_mol": {"energy_in_a_vacuum": -1.1, "the_continuum": 63.9, "zero_point_energy": 4.9, "thermal_enthalpy": -1.9, "minus_T_times_entropy": 59.6}, "the_same_rise_by_the_structures'_B3LYP-D4_kJ_per_mol": 114.6}, "rates": [{"celsius": 25, "barrier_by_ωB97M-V_kJ_per_mol": 125.5, "log10_of_the_rate_per_second_with_1_mol_per_L_of_etchant": {"ωB97M-V": -9.2, "PBE0-D3(BJ)": -6.8, "r²SCAN-D4": -1.2, "LC-ωPBE-D3(BJ)": -13.9, "ωB97M-V in C-PCM": -8.6}, "log10_of_the_dilute_rate_constant_from_the_separate_reactants_by_ωB97M-V_L_per_mol_s": -9.2}, {"celsius": 80, "barrier_by_ωB97M-V_kJ_per_mol": 136.1, "log10_of_the_rate_per_second_with_1_mol_per_L_of_etchant": {"ωB97M-V": -7.3, "PBE0-D3(BJ)": -5.3, "r²SCAN-D4": -0.5, "LC-ωPBE-D3(BJ)": -11.2, "ωB97M-V in C-PCM": -6.7}}], "another_path": {"mechanism": "oxidation in one step", "points": ["the reactants' complex", {"point": "saddle 2", "what": "Between the two ends of its descents, Ge2–O6 forms, H4–O6 forms, Ge2–H4 breaks, O5–O6 breaks and H10 moves from O1 to O5.", "unstable_mode_per_cm": "795i", "that_mode_mostly_changes": ["H4–O6"], "free_energy_at_25_C_kJ_per_mol": {"ωB97M-V": 126.1, "PBE0-D3(BJ)": 110.9, "r²SCAN-D4": 75.0, "LC-ωPBE-D3(BJ)": 155.2, "ωB97M-V in C-PCM": 114.3}, "energy_without_thermal_terms_by_ωB97M-V_kJ_per_mol": 56.0, "centre": "Ge2", "centre's_charge": 0.83, "centre's_neighbours": [{"atoms": "Ge2–H4", "group": "H, which leaves", "length_ang": 1.712, "bond_order": 0.55, "charge": -0.13}, {"atoms": "Ge2–O1", "group": "OH", "length_ang": 1.903, "bond_order": 0.59, "charge": -0.89, "hydrogen_bonds_accepted": 1, "angle_from_the_leaving_atom": 145}, {"atoms": "Ge2–Ge3", "group": "GeH₃", "length_ang": 2.448, "bond_order": 0.92, "charge": 0.21, "angle_from_the_leaving_atom": 98}, {"atoms": "Ge2–O6", "group": "O(O)", "length_ang": 1.902, "bond_order": 0.57, "charge": -0.55, "hydrogen_bonds_accepted": 1, "angle_from_the_leaving_atom": 56}, {"atoms": "Ge2–H11", "group": "H", "length_ang": 1.549, "bond_order": 0.9, "charge": -0.13, "angle_from_the_leaving_atom": 100}], "other_changing_bonds": [{"atoms": "H4–O6", "length_ang": 1.692, "bond_order": 0.24}, {"atoms": "O5–O6", "length_ang": 1.732, "bond_order": 0.68}]}, "the products' complex"], "barrier_at_25_C_kJ_per_mol": {"ωB97M-V": 126.1, "PBE0-D3(BJ)": 110.9, "r²SCAN-D4": 75.0, "LC-ωPBE-D3(BJ)": 155.2, "ωB97M-V in C-PCM": 114.3}}, "rival_saddles": [{"between_the_same_states_as": "saddle 2", "point": "saddle 3", "what": "Between the two ends of its descents, Ge2–O5 forms, H4–O5 forms, Ge2–H4 breaks and O5–O6 breaks.", "unstable_mode_per_cm": "778i", "that_mode_mostly_changes": ["H4–O5", "Ge2–H4", "O5–O6"], "free_energy_at_25_C_kJ_per_mol": {"ωB97M-V": 149.4, "PBE0-D3(BJ)": 119.5, "r²SCAN-D4": 81.3, "LC-ωPBE-D3(BJ)": 176.3, "ωB97M-V in C-PCM": 152.3}, "energy_without_thermal_terms_by_ωB97M-V_kJ_per_mol": 90.1, "centre": "Ge2", "centre's_charge": 0.7, "centre's_neighbours": [{"atoms": "Ge2–H4", "group": "H, which leaves", "length_ang": 1.677, "bond_order": 0.57, "charge": 0.06}, {"atoms": "Ge2–O1", "group": "OH", "length_ang": 1.831, "bond_order": 0.75, "charge": -0.87, "hydrogen_bonds_accepted": 1, "angle_from_the_leaving_atom": 106}, {"atoms": "Ge2–Ge3", "group": "GeH₃", "length_ang": 2.441, "bond_order": 0.96, "charge": 0.28, "angle_from_the_leaving_atom": 112}, {"atoms": "Ge2–O5", "group": "O(O)", "length_ang": 2.816, "bond_order": 0.17, "charge": -0.63, "hydrogen_bonds_accepted": 2, "angle_from_the_leaving_atom": 14}, {"atoms": "Ge2–H11", "group": "H", "length_ang": 1.55, "bond_order": 0.92, "charge": -0.09, "angle_from_the_leaving_atom": 107}], "other_changing_bonds": [{"atoms": "H4–O5", "length_ang": 1.261, "bond_order": 0.36}, {"atoms": "O5–O6", "length_ang": 1.825, "bond_order": 0.59}]}], "net_reaction": {"about": "That bond's reaction with the neutral reagent, between separate molecules in the continuum with no explicit water, each at 1 mol/L but for water, which is pure. The path's own products may differ from these, as by taking up water. Against eight measured equilibria, ωB97M-V's net reactions are 28 kJ/mol (109%) too favourable for the four in which HF replaces a borate's OH, and 6 (47%) off on average for the rest.", "smiles": "OO + [OH][GeH2][GeH3] >> O + [OH][GeH]([OH])[GeH3]", "free_energy_at_25_C_kJ_per_mol": {"ωB97M-V": -378.3, "PBE0-D3(BJ)": -373.4, "r²SCAN-D4": -375.7, "LC-ωPBE-D3(BJ)": -378.9, "CCSD(T)": -388.4, "ωB97M-V in C-PCM": -370.7}, "energy_without_thermal_terms_by_ωB97M-V_kJ_per_mol": -395.6}, "starts_in_the_search": 10974, "series": ["Ge(GeH₃)–H, with H or OH on the centre, in which what changes is the number of OH groups on the centre", "GeH(GeH₃)(OH)–H with each etchant"], "structures_ang": {"the separate cluster": ["O 1.021 1.671 0.957", "Ge -0.526 0.808 0.470", "Ge 0.019 -1.160 -0.861", "H 1.632 1.067 1.407", "H -1.287 0.465 1.771", "H -1.271 1.908 -0.305", "H 0.928 -2.103 -0.048", "H -1.270 -1.915 -1.242", "H 0.755 -0.741 -2.148"], "the reactants' complex": ["O 0.073 0.282 1.398", "Ge -1.082 1.646 1.059", "Ge -0.406 2.782 -0.989", "H -2.507 1.052 0.964", "O -0.722 -1.141 -1.461", "O 0.538 -1.167 -0.716", "O 2.315 0.189 -2.122", "O 0.245 -3.449 0.565", "O -0.672 -1.980 2.794", "H -0.782 -0.217 -1.757", "H -0.978 2.542 2.310", "H -0.745 1.917 -2.222", "H -1.133 4.134 -1.132", "H 1.116 3.033 -0.980", "H 2.155 1.117 -1.898", "H 0.259 -0.267 0.562", "H 1.631 -0.323 -1.591", "H 0.405 -2.595 0.049", "H 1.121 -3.847 0.674", "H -0.463 -1.102 2.393", "H -0.367 -2.605 2.099"], "held point 1": ["O -1.746 -3.494 0.488", "Ge -1.094 -1.783 0.298", "Ge -1.504 -1.087 -2.002", "H 0.382 -1.979 0.676", "O 0.017 2.222 -0.355", "O 0.689 1.179 0.420", "O 2.093 -0.186 -1.348", "O -0.450 1.334 2.787", "O 2.841 2.432 1.312", "H -2.685 -3.540 0.248", "H -1.828 -0.910 1.337", "H -1.380 0.442 -2.165", "H -2.938 -1.496 -2.397", "H -0.511 -1.766 -2.964", "H -0.603 1.712 -0.905", "H 1.536 0.312 -0.673", "H 1.674 -1.055 -1.417", "H -0.016 2.086 3.216", "H -0.017 1.272 1.879", "H 2.031 1.957 0.951", "H 3.508 2.348 0.615"], "intermediate 1": ["O 0.081 1.914 1.654", "Ge 0.876 1.035 0.052", "Ge 1.190 -1.115 1.175", "H -0.388 1.407 -0.744", "O 1.562 0.029 -1.676", "O 1.500 0.929 -2.823", "O -0.534 -1.574 -2.076", "O -2.187 0.562 1.954", "O -2.717 -0.810 -0.455", "H 0.667 1.840 2.423", "H 2.071 2.007 -0.066", "H 2.179 -2.055 0.452", "H -0.145 -1.874 1.327", "H 1.739 -0.870 2.601", "H 2.337 1.420 -2.755", "H -0.812 -1.466 -2.997", "H 0.266 -0.980 -1.972", "H -2.029 -0.122 2.622", "H -1.325 1.075 1.904", "H -2.432 -0.332 0.355", "H -1.899 -1.021 -0.956"], "saddle 1": ["O 3.384 1.194 -0.727", "Ge 1.573 0.975 -0.222", "Ge 1.495 -1.328 0.573", "H 0.938 1.336 -1.702", "O -1.808 0.950 0.164", "O -0.350 1.165 -0.819", "O -0.946 -1.080 -2.344", "O -0.784 1.165 2.643", "O -2.773 -1.531 -0.177", "H 3.633 0.545 -1.403", "H 1.564 2.101 0.830", "H 2.015 -2.284 -0.521", "H 0.063 -1.751 0.952", "H 2.401 -1.497 1.814", "H -1.611 -1.466 -1.741", "H -0.683 -0.259 -1.861", "H -2.308 1.718 -0.152", "H 0.087 1.575 2.534", "H -1.154 1.121 1.720", "H -2.278 -2.055 0.471", "H -2.459 -0.595 -0.033"], "the products' complex": ["O -0.754 -0.174 1.499", "Ge 0.674 -1.042 0.709", "Ge 2.698 0.089 1.483", "H 0.514 2.714 1.072", "O -0.346 2.484 0.689", "O 0.502 -0.948 -1.038", "O 0.218 1.511 -1.790", "O -3.061 -1.120 0.273", "O -1.675 -1.954 -2.019", "H -0.684 0.790 1.307", "H 0.476 -2.488 1.230", "H 3.962 -0.553 0.871", "H 2.666 1.575 1.066", "H 2.827 0.026 3.021", "H 0.328 0.527 -1.522", "H -0.573 1.536 -2.350", "H -0.135 2.195 -0.238", "H -2.669 -1.430 -0.575", "H -2.283 -0.754 0.757", "H -1.881 -1.417 -2.797", "H -0.804 -1.566 -1.649"], "saddle 2": ["O 0.262 -0.490 1.755", "Ge 1.694 0.002 0.602", "Ge 1.667 -1.992 -0.819", "H 2.235 1.126 -0.571", "O -0.558 2.067 1.163", "O 0.858 1.672 0.246", "O -0.600 1.379 -2.141", "O -2.662 0.950 -0.212", "O -1.828 -1.643 0.499", "H -0.195 0.351 1.958", "H 2.855 0.102 1.623", "H 2.979 -2.092 -1.627", "H 0.494 -1.911 -1.821", "H 1.500 -3.290 0.001", "H -2.465 0.010 0.007", "H -0.308 2.961 1.447", "H -1.444 1.187 -1.682", "H -1.990 1.452 0.309", "H 0.014 1.511 -1.384", "H -1.492 -2.074 -0.302", "H -1.015 -1.279 0.951"], "saddle 3": ["O -0.037 -1.997 -0.337", "Ge 0.632 -0.745 -1.494", "Ge -1.245 0.060 -2.831", "H 1.308 0.464 -0.547", "O 1.549 0.874 0.621", "O 2.067 1.764 2.127", "O -2.333 -0.775 0.719", "O 1.479 -1.441 1.912", "O -0.971 1.641 1.048", "H 0.493 -1.983 0.497", "H 1.790 -1.424 -2.269", "H -2.214 -1.108 -3.095", "H -0.710 0.602 -4.170", "H -1.978 1.182 -2.079", "H 2.272 2.595 1.671", "H -1.913 0.103 0.874", "H -1.598 -1.304 0.338", "H 1.531 -0.528 1.488", "H 0.887 -1.336 2.671", "H -0.997 1.992 1.950", "H -0.014 1.363 0.906"]}, "run_times": ["search by a learned potential (OrbMol-v2) plus a model of solvation, 3 runs (12 to 21 atoms): 128 to 1,187 s each on 16 vCPUs (AMD EPYC).", "convergence of saddles, with the descents to their ends, by B3LYP-D4 in C-PCM water, in PySCF, 5 runs (21 atoms): 370 to 803 s each on 8 vCPUs (AMD EPYC).", "relaxation of the lowest candidates by B3LYP-D4 in C-PCM water, in PySCF, 3 runs (21 atoms): 281 to 375 s each on 8 vCPUs (AMD EPYC, Intel Xeon).", "search by a learned potential (OrbMol-v2) plus a model of solvation (21 atoms): 215 s on 32 vCPUs (AMD EPYC).", "vibrations by B3LYP-D4 in C-PCM water, in PySCF, 7 runs (21 atoms): 447 to 622 s each on 16 vCPUs (AMD EPYC, Intel Xeon).", "def2-TZVPD single points in PySCF, in four functionals in SMD water, and in ωB97M-V also in C-PCM and a vacuum, 13 runs (3 to 21 atoms): 18 to 758 s each on 4 vCPUs (AMD EPYC, Intel Xeon).", "search by a learned potential (OrbMol-v2) plus a model of solvation, 4 runs (3 to 10 atoms): 10 to 240 s each on 4 vCPUs (AMD EPYC).", "relaxation of the lowest candidates by B3LYP-D4 in C-PCM water, in PySCF, 6 runs (3 to 12 atoms): 17 to 159 s each on 4 vCPUs (AMD EPYC).", "vibrations by B3LYP-D4 in C-PCM water, in PySCF, 6 runs (3 to 12 atoms): 7 to 172 s each on 4 vCPUs (AMD EPYC).", "search by a learned potential (OrbMol-v2) plus a model of solvation, with no result as it stopped with an error: 42 s on 16 vCPUs (Intel Xeon)."]}